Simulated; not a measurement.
{"formula": "Sc4Ga3Si", "space_group": "Pmm2", "property": "magnetic moments under pressure", "method": {"name": "r²SCAN, from cells of slightly less and more volume with the shape and atoms relaxed, at 0 K", "program": "dft", "known_error": "In our tests of r²SCAN on three strongly magnetic metals, the net moment's fall with pressure was within 12% of the measured one in two of them, but three times too small in YFe₂, and in 29 crystals whose d ln m/d ln V was 1 or more, another meta-GGA found no magnetic order in half, and typically differed by a factor of two in the rest."}, "caution": "The crystal's structure or ground state is in some doubt; see the notes after the results.", "values": {"log_moment_slope_with_log_volume": 1.4, "hydrostatic_bulk_modulus_GPa": 88.4}, "structure": {"cell": {"a": 3.806, "b": 4.046, "c": 10.106}, "sites": [["Sc", "1a", 0, 0, 0], ["Sc", "1b", 0, 0.5, 0.5001], ["Sc", "1c", 0.5, 0, 0.2733], ["Sc", "1d", 0.5, 0.5, 0.7797], ["Ga", "1a", 0, 0, 0.72], ["Ga", "1b", 0, 0.5, 0.2177], ["Ga", "1c", 0.5, 0, 0.5565], ["Si", "1d", 0.5, 0.5, 0.0587]], "relaxed_in": "r²SCAN", "starting_structure": "a calculated one from the Alexandria database"}, "ground_state": {"method": "r²SCAN", "program": "dft", "energy_above_hull_meV_per_atom": 4, "magnetic_order": "ferromagnetic", "kind_of_order_is_decided_in_this_method": false}, "notes_on_the_results": {"notes": ["With 2% less and more volume (steps of 0.02 in ln V), and the shape and atoms relaxed, in the same magnetic order, the pressure changes by +1.84 and −1.69 GPa, which is a bulk modulus of 88.4 GPa. Each 1% of volume changes a by 0.32%, b by 0.38% and c by 0.30%.", "The integral of the spin density's size, which is 0.08 μB per atom, changes by −2.87% when squeezed and by +2.74% when stretched, so d ln m/d ln V is 1.40. The net moment changes by −0.015 and +0.014 μB per formula unit.", "The remaining notes are on the crystal's structure and ground state.", "The magnetic order is undecided, since the lowest states are too close to rank with confidence. DFT often gives a metal weak moments that the real one lacks, so this one's may not be real."]}, "run_times": {"this_property": ["r²SCAN relaxation in a fixed cell, 6 runs (8 atoms, 560 k-points, spin-polarised): from 55 s (1 step) to 99 s (4 steps) on 16 vCPUs (AMD EPYC), summing to 7.4 min."]}}